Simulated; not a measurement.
{"formula": "CmSeBr", "space_group": "P2_1/c", "property": "relaxed structure and formation energy", "method": {"name": "r²SCAN+rVV10", "program": "dft", "known_error": "On compounds of Pa to Cm in our tests, with or without rVV10, it missed over 50 measured formation enthalpies by 0.07 to 0.08 eV per atom and 147 volumes by 2.2% on average."}, "notes": ["DFT took every step of the relaxation. No distortion of lower symmetry was looked for, except any that an order of spins or orbitals brings, so the crystal may be unstable against one.", "The values with spin–orbit coupling rest on a further run, with no atom moved and the spins started along c. All the others leave it out. With Pa to Cm we haven't tested the coupling's effect on the formation energy against measurement, and it can differ much between functionals and between programs.", "The hull is built from a list of measured and predicted phases of these elements, in the same method. Most of those were relaxed by a learned potential and then loosely by DFT, which in a few left the potential's cell as it was.", "In our tests the cohesive energies of Th to Cm missed by up to 1 eV per atom.", "The density takes Cm's mass number as 247.", "Nearly all the compounds of Cm from which the hull is built are copies of like elements' compounds, so a missing competing phase is likelier than usual.", "Curium has no stable isotope, so this crystal is radioactive.", "The gap in r²SCAN+rVV10 is typically 20 to 30% too narrow, by our tests.", "With spin–orbit coupling a gap in r²SCAN+rVV10 is usually too narrow, so it needn't be nearer the real one than the gap without.", "r²SCAN+rVV10 can choose the wrong magnetic order, or give one to a crystal that really has none."], "values": {"formation_energy_eV_per_atom": -2.05, "energy_above_hull_meV_per_atom": 16, "cohesive_energy_eV_per_atom": 4.82, "band_gap_eV": 2.36, "gap_is_direct": true, "least_direct_gap_eV": 2.36, "density_g_per_cm3": 7.65, "volume_Å3_per_atom": 29.37, "magnetic_order": "antiferromagnetic", "kind_of_order_is_decided_in_this_method": true, "net_moment_μB_per_formula_unit": 0.0, "formation_energy_with_spin_orbit_eV_per_atom": -2.02, "band_gap_with_spin_orbit_eV": 2.15, "dimensions_of_bonding": 3, "is_polar": false, "nearest_neighbours_Å": {"Cm–Se": 2.89, "Cm–Br": 2.99}, "neighbours": {"Cm": "4 Se (1 at 2.89, 2 at 2.90 and 1 at 2.91 Å) and 3 Br (1 at 2.99, 1 at 3.00 and 1 at 3.10 Å)", "Se": "4 Cm (1 at 2.89, 2 at 2.90 and 1 at 2.91 Å)", "Br": "3 Cm (1 at 2.99, 1 at 3.00 and 1 at 3.10 Å)"}, "lowest_mixture_of_other_formulas": [{"formula": "Cm2Se3", "space_group": "Pnma", "share_of_atoms": 0.556, "formation_energy_eV_per_atom": -2.073, "structure_is_by_analogy": true}, {"formula": "CmBr3", "space_group": "Cmcm", "share_of_atoms": 0.444, "formation_energy_eV_per_atom": -2.057, "structure_is_by_analogy": true}], "energy_above_that_mixture_meV_per_atom": 16}, "structure": {"cell": {"a": 6.983, "b": 7.169, "c": 7.144, "beta": 99.73}, "sites": [["Cm", "4e", 0.187, 0.0455, 0.2937], ["Se", "4e", 0.0686, 0.7383, 0.5093], ["Br", "4e", 0.4237, 0.1352, 0.6903]], "relaxed_in": "r²SCAN+rVV10", "before_relaxation": {"source": "a guess, made by putting other elements into another crystal's structure, with its cell estimated from like compounds, by learned potentials and a fit to DFT's volumes", "space_group": "P2_1/c", "cell": {"a": 7.106, "b": 7.136, "c": 7.288, "beta": 100.53}, "sites": [["Cm", "4e", 0.1859, 0.0456, 0.2942], ["Se", "4e", 0.0648, 0.7412, 0.5115], ["Br", "4e", 0.4355, 0.1637, 0.6627]]}}, "notes_on_the_results": {"notes": ["Through its 4 Se and 3 Br, Cm shares edges with 7 Cm, and corners with 4 Cm.", "The formation energy is relative to antiferromagnetic distorted double hcp Cm, trigonal Se and solid Br₂.", "Another structure of this formula, one built by analogy with a form of PuSeBr, in space group Pmmn, lies 26 meV per atom above the crystal.", "The band gap is direct, at the zone-boundary point k = (0, 0.5, 0). Here k is in the reciprocal axes of the conventional cell."]}, "run_times": {"relaxation_and_ground_state": ["r²SCAN+rVV10 single point, 7 runs (12 atoms, spin-polarised): from 39 s (30 k-points) to 56 s (3×3×3 k-mesh, light settings) on 4 vCPUs, summing to 6.0 min.", "r²SCAN+rVV10 single point, 13 runs (spin-polarised): from 7 s (12 atoms, 3×3×3 k-mesh, light settings) to 93 s (12 atoms, 120 k-points) on 16 vCPUs, summing to 7.5 min.", "r²SCAN+rVV10 relaxation (12 atoms, 30 k-points, spin-polarised, 10 steps): 3.8 min on 16 vCPUs (Intel Xeon).", "r²SCAN+rVV10 single point with band energies, 3 runs (12 atoms, spin-polarised): from 38 s (3×3×3 k-mesh, bands at 12 k-points) to 2.8 min (120 k-points, bands at 89 k-points) on 16 vCPUs, summing to 4.1 min.", "r²SCAN+rVV10+SOC single point with band energies, 2 runs (12 atoms, 3×3×3 k-mesh): 1.9 min (bands at 12 k-points) and 10 min (with a search for the band edges over many further k-points) on 16 vCPUs (AMD EPYC).", "Together these used 7.8 vCPU-hours."]}}